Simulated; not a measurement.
{"formula": "EuB4O7", "space_group": "Pmn2_1", "property": "dielectric response", "method": {"name": "r²SCAN finite displacements for the vibrations and the Born charges, by forces and Berry phases, and HSE06 perturbation theory for the electronic permittivity, at 0 K, in its magnetic order", "program": "dft", "known_error": "In our tests of this method on magnetic insulators in which HSE06 gave a value, most of them with a U, the electronic permittivity was typically 5% from the measured one (12 crystals, whose mean errors reached 10%), and the static one typically 7% (15, many measured at room temperature, whose mean errors reached 21%)."}, "notes": ["Perturbation theory here doesn't take r²SCAN with spin, so the electronic permittivity is HSE06's, on the same structure. In our tests HSE06's electronic permittivity was 5% below the measured one in MnO, but 20 and 51% above it in two compounds of Eu.", "The indices and the reflectance, at normal incidence, hold well below the gap and above the vibrations, and the polarisability is by Clausius and Mossotti's relation. A single permittivity is a mean over directions, and the single index and the reflectance follow from the mean electronic permittivity. The principal indices are listed lowest first, and the birefringence is their spread.", "Tensors have x along a and y in the plane of a and b, and a Born tensor is that of the atom at its site's listed position, with a row for each direction of the field. An element's sites are numbered in the structure's order.", "The listed frequencies are harmonic, at Γ and transverse, with each degenerate set given once. Stability away from Γ wasn't calculated.", "The static permittivity is for a cell that keeps its shape, so it leaves out any part from a piezoelectric strain.", "The remaining notes are on the crystal's structure and ground state.", "r²SCAN can make the volume of a compound of divalent Eu 5% too small.", "r²SCAN puts europium's filled 4f states too high, so the real gap may be much wider than r²SCAN's.", "r²SCAN can choose the wrong magnetic order, or give one to a crystal that really has none."], "caution": "The crystal's structure or ground state is in some doubt; see the notes after the results.", "structure": {"cell": {"a": 10.723, "b": 4.43, "c": 4.237}, "sites": [["Eu", "2a", 0, 0.2101, 0], ["B", "4b", 0.1216, 0.6739, 0.4721], ["B", "4b", 0.2489, 0.822, 0.9969], ["O", "2a", 0, 0.7723, 0.5786], ["O", "4b", 0.1355, 0.7264, 0.1361], ["O", "4b", 0.1415, 0.3572, 0.544], ["O", "4b", 0.2222, 0.8681, 0.64]], "relaxed_in": "r²SCAN", "starting_structure": "a measured one from the Crystallography Open Database"}, "values": {"static_permittivity": 9.58, "electronic_permittivity": 3.16, "ionic_permittivity": 6.42, "refractive_index": 1.78, "principal_refractive_indices": [1.778, 1.778, 1.78], "birefringence": 0.002, "reflectance_below_the_gap": 0.078, "electronic_polarisability_Å3_per_formula_unit": 10.1, "static_permittivity_tensor": [[8.8, 0, 0], [0, 10.2, 0], [0, 0, 9.78]], "electronic_permittivity_tensor": [[3.16, 0, 0], [0, 3.16, 0], [0, 0, 3.17]], "born_charges_e": [{"site": "Eu", "mean": 2.71, "tensor": [[2.64, 0, 0], [0, 2.78, -0.06], [0, -0.07, 2.71]]}, {"site": "B1", "mean": 2.59, "tensor": [[2.62, -0.05, -0.14], [0.06, 2.65, -0.06], [0.05, 0.03, 2.49]]}, {"site": "B2", "mean": 2.56, "tensor": [[2.68, -0.11, 0.07], [-0.22, 2.43, -0.08], [-0.09, -0.01, 2.57]]}, {"site": "O1", "mean": -1.85, "tensor": [[-2.59, 0, 0], [0, -1.52, -0.16], [0, -0.15, -1.45]]}, {"site": "O2", "mean": -1.83, "tensor": [[-1.86, -0.18, 0.42], [-0.21, -1.55, 0.32], [0.39, 0.27, -2.08]]}, {"site": "O3", "mean": -1.88, "tensor": [[-1.89, 0.47, 0.15], [0.57, -2.27, 0.14], [0.06, 0.13, -1.49]]}, {"site": "O4", "mean": -1.86, "tensor": [[-1.58, -0.37, -0.3], [-0.37, -1.89, 0.19], [-0.33, 0.12, -2.11]]}], "infrared_active_frequencies_cm-1": [78, 88, 120, 128, 136, 165, 258, 276, 280, 282, 293, 299, 360, 431, 442, 446, 490, 512, 515, 553, 575, 607, 623, 631, 634, 641, 654, 703, 717, 732, 779, 786, 793, 808, 810, 884, 886, 892, 928, 947, 964, 970, 990, 1010, 1040, 1055, 1061, 1064, 1108, 1150, 1209, 1341], "permittivity_that_each_adds": [0.07, 0.01, 1.37, 1.1, 1.09, 0.0, 0.0, 0.0, 0.0, 0.0, 0.01, 0.04, 0.04, 0.0, 0.01, 0.0, 0.0, 0.0, 0.01, 0.04, 0.0, 0.0, 0.03, 0.02, 0.14, 0.09, 0.05, 0.04, 0.11, 0.49, 0.03, 0.38, 0.03, 0.02, 0.0, 0.09, 0.03, 0.15, 0.01, 0.08, 0.0, 0.07, 0.18, 0.28, 0.0, 0.06, 0.01, 0.06, 0.0, 0.04, 0.1, 0.0], "other_optical_frequencies_cm-1": [119, 175, 262, 324, 418, 498, 532, 615, 637, 714, 746, 797, 929, 996, 1066, 1099, 1152], "highest_polar_longitudinal_frequency_cm-1": 1342}, "ground_state": {"method": "r²SCAN", "program": "dft", "energy_above_hull_meV_per_atom": 0, "magnetic_order": "ferromagnetic", "kind_of_order_is_decided_in_this_method": false}, "notes_on_the_results": {"notes": ["Of the 6.42 that the ions add to the mean permittivity, 1.37 comes from the vibration at 120 cm⁻¹ (kinetic energy 50% Eu, 37% O and 13% B), 1.10 from that at 128 cm⁻¹ (50% Eu, 38% O and 12% B) and 1.09 from that at 136 cm⁻¹ (50% Eu, 38% O and 12% B). The polar vibrations' mean frequency, weighted by what each adds and taken over inverse squares, is 167 cm⁻¹. That leaves out those under 120 cm⁻¹, which together add only 0.09.", "The lowest optical vibration's kinetic energy is 96% Eu, and the highest one's 67% B and 33% O.", "For comparison, the crystal was relaxed again and calculated wholly in PBEsol, with a U of 8.8 eV on Eu. Its volume there is 0.1% smaller. Its gap on the k-mesh is then 5.85 eV. That gives a mean electronic permittivity of 3.38 and a static one of 9.97, with the lowest vibration at 74 cm⁻¹. That relaxation, and any run in PBEsol with phonons or Berry phases, count in this record's times, but not in its values.", "The remaining notes are on the crystal's structure and ground state.", "Going by its formulas, the lowest mixture of competing phases holds more trivalent Eu than the crystal does. r²SCAN binds that ion too weakly, and so puts the crystal too low against that mixture.", "The magnetic order is undecided, since the lowest states are too close to rank with confidence.", "The gap depends on the order: in r²SCAN and on the same k-points, another state, with opposed spins and no net moment, has a gap that is 0.21 eV wider."]}, "run_times": {"this_property": ["r²SCAN finite-difference Γ-point phonons with their ground state (24 atoms, 80 k-points, spin-polarised): 6.1 min on 16 vCPUs (AMD EPYC).", "r²SCAN single point with Berry-phase polarisation, 39 runs (24 atoms, 147 k-points, spin-polarised): 14 to 46 s each on 16 vCPUs, summing to 16 min.", "HSE06 single point (24 atoms, 24 k-points, spin-polarised): 29 s on 16 vCPUs (AMD EPYC).", "HSE06 DFPT permittivity and Born charges with their ground state (24 atoms, 24 k-points, further k-points of its own for the field's response, spin-polarised): 5.5 min on 16 vCPUs (AMD EPYC).", "PBEsol+U single point (24 atoms, 60 k-points, spin-polarised): 20 s on 4 vCPUs (AMD EPYC).", "PBEsol+U single point (24 atoms, 196 k-points, spin-polarised): 18 s on 16 vCPUs (AMD EPYC).", "PBEsol+U relaxation (24 atoms, 60 k-points, spin-polarised, 5 steps): 22 s on 16 vCPUs (AMD EPYC).", "PBEsol+U single point with band energies, 2 runs (24 atoms, 196 k-points, spin-polarised): 21 s (bands at 14 k-points) and 22 s (bands at 87 k-points) on 16 vCPUs (AMD EPYC).", "PBEsol+U DFPT Γ-point phonons, permittivity and Born charges with their ground state (24 atoms, 60 k-points, further k-points of its own for the field's response, spin-polarised): 95 s on 16 vCPUs (AMD EPYC).", "Together these used 8.4 vCPU-hours."]}}